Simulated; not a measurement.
{"formula": "Cu3Zn5", "space_group": "Cmmm", "property": "orbital make-up of the electronic states", "method": {"name": "r²SCAN, with Löwdin's projections of the states", "program": "our DFT code", "known_error": "In our tests on 61 crystals, our DFT code and VASP agreed within 0.05 eV on a centre and 1 point on a share nine times in ten, but another choice of orbitals often changes a share by 10 to 60% of itself, and typically moves a centre by 0.1 eV, or by 0.3 for an early metal's d and 0.7 for a metal's p."}, "notes": ["Our DFT code projects the states on free atoms' orbitals, made orthogonal by Löwdin's method, and our own script averages over energy, so counts and shares are approximate.", "A shell's centre is the mean energy of the middle 80% of its filled states, over all its element's atoms, and its marks are the means around their 10% and 90% points. Its count includes its share of the bonds, so a formally empty shell has one too.", "In our tests against measurement (in arXiv:1505.05245 and arXiv:2007.11150), r²SCAN put the d states of Zn and Cd 1.6 to 3.2 eV too high.", "Energies are from the Fermi level, and states are counted down to −12 eV, or −17 for Zn 3d. A shell may have gaps between its marks, so its centre is a mean and needn't be a level. Weight in a distant band can pull a mark far out, and the centre too.", "Densities of states are of both spins, and are converged to about 5%, except beside narrow peaks and in dips. Those at the Fermi level are averaged over about 0.1 eV, so beside a steep edge they take in its tail."], "caution": "Some of these results are doubtful; see the notes after them.", "structure": {"cell": {"a": 5.89, "b": 8.331, "c": 4.164}, "sites": [["Cu", "2a", 0, 0, 0], ["Cu", "4j", 0, 0.2534, 0.5], ["Zn", "2b", 0.5, 0, 0], ["Zn", "4e", 0.25, 0.25, 0], ["Zn", "4h", 0.2393, 0, 0.5]], "relaxed_in": "r²SCAN", "starting_structure": "a calculated one from the Alexandria database"}, "values": {"filled_shells": {"Cu 3d": {"electrons_per_atom": 9.8, "centre_eV": -3.51, "lower_mark_eV": -4.6, "upper_mark_eV": -2.7}, "Zn 3d": {"electrons_per_atom": 10.0, "centre_eV": -7.94, "lower_mark_eV": -8.6, "upper_mark_eV": -7.3}}, "states_at_the_fermi_level_per_eV_per_atom": 0.21, "mean_states_per_eV_per_atom_in_ranges_from_the_fermi_level": {"−1.5 to 0 eV": 0.26, "−0.3 to 0 eV": 0.22, "0 to 0.3 eV": 0.19, "0 to 1.5 eV": 0.17}, "shares_at_the_fermi_level_percent": {"Cu 3d": 10, "Zn 3d": 2, "the rest": 88}, "states_at_the_fermi_level_per_eV_per_atom_of_its_element": {"Cu 3d": 0.056, "Zn 3d": 0.005}}, "ground_state": {"method": "r²SCAN", "program": "our DFT code", "energy_above_hull_meV_per_atom": 43, "magnetic_order": "none"}, "notes_on_the_results": {"notes": ["Within 1.5 eV of the Fermi level the density of states, per eV and atom and averaged over about 0.1 eV, is highest (0.32) at the lower end of that range. Within 1.5 eV of the Fermi level it is lowest (0.13) at +1.20 eV.", "The rest of the states lies in shells that aren't named, such as most elements' outer s, or in no orbital, as between the atoms. At the Fermi level it is so large that the named shells are a poor description. Most metals' empty p shells aren't projected on, so their neighbours' counts and shares take in part of that weight."]}, "run_times": {"this_property": ["Our DFT code, r²SCAN single point with density of states (8 atoms, 576 k-points, 3,136-point k-mesh for the density of states): 15 s on 16 vCPUs (AMD EPYC)."]}}